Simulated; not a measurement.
{"formula": "SrCaTe2", "space_group": "R-3m", "property": "surface energy and band edges", "of": {"face": "(1 0 -1 4)", "termination": "SrCaTe2, with SrCaTe2 at 3.25 Å beneath it as cut"}, "method": {"name": "r²SCAN+rVV10 on a slab, with HSE06 for the band edges that are marked so", "program": "dft", "known_error": "In our tests on ten faces, ionisation energies were on average 0.4 eV off in HSE06 and 0.8 in r²SCAN, and up to 1.1 and 1.7 too low (MgO), and seven faces' affinities 0.3 and 0.4 eV off on average, and up to 0.9 and 1.2; the surface energy is untested."}, "notes": ["The cut breaks 4.7 Ca–Te (3.20 Å) and 4.7 Sr–Te (3.31 Å) bonds per nm², for the two new faces together.", "The slab is bare and stoichiometric. A learned potential (PET-OMat) chose its cut and starting positions, from which r²SCAN+rVV10 relaxed it, with its middle held. A reconstruction may have been missed.", "The remaining notes are on the crystal's structure and ground state.", "The gap in r²SCAN+rVV10 is typically 20 to 30% too narrow, by our tests.", "With spin–orbit coupling a gap in r²SCAN+rVV10 is usually too narrow, so it needn't be nearer the real one than the gap without."], "values": {"surface_energy_J_per_m2": 0.44, "ionisation_energy_eV": 4.74, "electron_affinity_eV": 2.78, "ionisation_energy_hse06_eV": 4.92, "electron_affinity_hse06_eV": 2.58, "gap_at_face_eV": 1.96, "tensile_surface_stress_averaged_over_directions_N_per_m": 0.7, "outer_atoms_move_out_from_slab_middle_A": {"Te": 0.07, "Ca": -0.15, "Sr": -0.05}}, "structure": {"cell": {"a": 4.599, "c": 22.555}, "sites": [["Sr", "3a", 0, 0, 0], ["Ca", "3b", 0, 0, 0.5], ["Te", "6c", 0, 0, 0.2458]], "relaxed_in": "r²SCAN+rVV10", "starting_structure": "a calculated one from the Alexandria database", "slab": {"atoms": 28, "thickness_A": 22.8, "surface_cell": {"a": 4.6, "b": 9.2, "gamma": 90.0}}}, "ground_state": {"method": "r²SCAN+rVV10", "program": "dft", "energy_above_hull_meV_per_atom": 6, "magnetic_order": "none"}, "notes_on_the_results": {"notes": ["The values leave out spin–orbit coupling, which takes the crystal's gap from 1.96 to 1.69 eV, and can move both band edges."]}, "run_times": {"this_property": ["The learned potential PET-OMat, first guess at the structure, which DFT may not use (4 atoms): 7 s on 4 vCPUs (AMD EPYC).", "The learned potential PET-OMat, screening and relaxations of candidate slabs, 3 runs (at most 128 atoms): from 35 s (1 face) to 88 s (13 faces) on 16 vCPUs, summing to 2.7 min.", "r²SCAN+rVV10 relaxation in a fixed cell, 8 runs (cell with vacuum): from 26 s (20 atoms, 8 k-points, 5 steps) to 1.7 min (64 atoms, 4 k-points, 5 steps) on 16 vCPUs, summing to 8.1 min.", "r²SCAN+rVV10 single point, 10 runs (cell with vacuum): from 15 s (20 atoms, 15 k-points) to 68 s (64 atoms, 6 k-points) on 16 vCPUs (Intel Xeon), summing to 6.8 min.", "r²SCAN+rVV10 single point, 5 runs: from 10 s (4 atoms, 120 k-points) to 42 s (32 atoms, 2 k-points, cell with vacuum) on 4 vCPUs (AMD EPYC), summing to 1.8 min.", "r²SCAN+rVV10 single point with band energies, 4 runs (cell with vacuum): from 58 s (28 atoms, 15 k-points, bands at 18 k-points) to 4.0 min (64 atoms, 6 k-points, bands at 14 k-points) on 16 vCPUs (Intel Xeon), summing to 11 min.", "r²SCAN+rVV10 single point with band energies, 2 runs (4 atoms, bands at 1 k-point): 7 s (64 k-points) and 8 s (49 k-points) on 4 vCPUs (AMD EPYC).", "HSE06 single point, 5 runs: from 7 s (4 atoms, 64 k-points) to 2.1 min (48 atoms, 2 k-points, cell with vacuum) on 16 vCPUs (Intel Xeon), summing to 6.2 min.", "Together these used 9.5 vCPU-hours.", "These runs were for 4 cuts of its faces together."]}}